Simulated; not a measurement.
{"formula": "DyCu4Au", "space_group": "F-43m", "property": "electric field gradients and quadrupole couplings", "method": {"name": "r²SCAN", "program": "our DFT code", "known_error": "In our tests on 74 crystals, 83 quadrupole couplings of various elements lay typically 10% from the measured ones, and within 25% four times in five, though small ones can be far off."}, "notes": ["The gradients are for atoms at rest. Vzz is the tensor's principal value of largest size. A coupling is the size of eQVzz/h, for the isotope's tabulated quadrupole moment Q (Stone, IAEA, INDC(NDS)-0833, 2021).", "Spin–orbit coupling is left out, which can move the gradients at and beside Au. In our tests it moved some heavy elements' by next to nothing, and Bi's in Bi₂Se₃ by over half.", "In our tests on five metals of lanthanides with 4f in the core, each relaxed in both codes, our DFT code's and VASP's gradients at atoms other than the lanthanide and Pt differed by up to a quarter, and small ones and their asymmetries by more.", "Any hyperfine field from the 4f moments of Dy is left out.", "The remaining notes are on the crystal's structure and ground state.", "Dy is calculated as trivalent, with its 4f electrons held in the core, so their moment and levels are left out. Its PAW file is pslibrary's, regenerated with an added f projector that was set by agreement with VASP.", "The ground state's values with spin–orbit coupling are our DFT code's without it, plus the changes that VASP finds in r²SCAN, since our DFT code can't add it with our PAW files that hold 4f electrons in the core."], "values": {"sites": {"Dy": {"Vzz_1e21_V_per_m2": 0.0}, "Cu": {"Vzz_1e21_V_per_m2": -3.76, "asymmetry": 0.0, "Vzz_axis": "along ⟨111⟩", "isotope": "63Cu", "quadrupole_coupling_size_MHz": 20.0, "highest_NQR_line_MHz": 10.0}, "Au": {"Vzz_1e21_V_per_m2": 0.0}}}, "structure": {"cell": {"a": 7.049}, "sites": [["Dy", "4a", 0, 0, 0], ["Cu", "16e", 0.6241, 0.6241, 0.6241], ["Au", "4c", 0.25, 0.25, 0.25]], "relaxed_in": "r²SCAN", "starting_structure": "a calculated one from the Open Quantum Materials Database"}, "ground_state": {"method": "r²SCAN", "program": "our DFT code", "energy_above_hull_meV_per_atom": 0, "magnetic_order_without_4f_moments": "none"}, "notes_on_the_results": {"notes": ["Among the atoms of Cu, Vzz lies along 4 different directions.", "By Löwdin's projections, Cu's d orbitals hold 9.76 electrons, and dxy + dx²−y² − (dxz + dyz)/2 − dz² is 0.00, with z along the axis of Vzz. These counts move charge from anions to cations, so they compare only between sites with like neighbours, and to about 0.03 electron. A positive imbalance makes Vzz more positive, but uneven p orbitals, which aren't counted, often outweigh it."]}, "run_times": {"this_property": ["Our DFT code, r²SCAN single point with electric field gradients, 2 runs (6 atoms): 17 s (13×13×13 k-mesh) and 30 s (17×17×17 k-mesh) on 4 vCPUs (AMD EPYC).", "Our DFT code, r²SCAN single point (6 atoms, 1,024 k-points): 12 s on 4 vCPUs (AMD EPYC).", "Together these used 3.9 vCPU-minutes."]}}